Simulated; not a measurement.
{"formula": "C28H32N2O4S4", "space_group": "P-1", "property": "Bader charges", "method": {"name": "r²SCAN+rVV10, with Bader's analysis of the density", "program": "our DFT code", "known_error": "In our tests on over 100 crystals, our DFT code's and VASP's mean charges of an element differed by 0.01 e in the median, and by about 0.3 e at most, in perchlorates, where our DFT code's match a calculation with all the electrons."}, "notes": ["Sites are numbered by element in the order of the structure's list, and are given only where an element's atoms differ by 0.05 e or more.", "A Bader charge is not an oxidation state: in a salt it's usually smaller, and in an alloy it also counts how the atoms share the space.", "Our own script averages the atoms' charges, and gives any maximum of the density on a bond between two like atoms of a non-metal or metalloid to those atoms.", "The remaining notes are on the crystal's structure and ground state.", "In a crystal of molecules, the gap in r²SCAN+rVV10 was typically 35 to 45% narrower than by G₀W₀ in our tests."], "structure": {"cell": {"a": 8.278, "b": 8.675, "c": 10.415, "alpha": 70.87, "beta": 67.74, "gamma": 76.7}, "sites": [["C", "2i", -0.0035, 0.0927, 0.2447], ["C", "2i", 0.0038, 0.0451, 0.1159], ["C", "2i", 0.0065, 0.1177, 0.871], ["C", "2i", 0.0122, 0.1622, 0.9855], ["C", "2i", 0.2785, 0.3913, 0.2425], ["C", "2i", 0.307, 0.1681, 0.1407], ["C", "2i", 0.3335, 0.5113, 0.2727], ["C", "2i", 0.3621, 0.951, 0.3916], ["C", "2i", 0.3613, 0.2447, 0.5975], ["C", "2i", 0.3933, 0.2891, 0.16], ["C", "2i", 0.3698, 0.5785, 0.8643], ["C", "2i", 0.4399, 0.7853, 0.4675], ["C", "2i", 0.4281, 0.6962, 0.8947], ["C", "2i", 0.5125, 0.524, 0.2185], ["H", "2i", 0.0107, 0.2104, 0.7706], ["H", "2i", 0.0212, 0.9826, 0.3274], ["H", "2i", 0.0222, 0.2894, 0.9725], ["H", "2i", 0.1354, 0.8469, 0.709], ["H", "2i", 0.2406, 0.5905, 0.3368], ["H", "2i", 0.2214, 0.9752, 0.4471], ["H", "2i", 0.2308, 0.5656, 0.9046], ["H", "2i", 0.2981, 0.1575, 0.5821], ["H", "2i", 0.3372, 0.1786, 0.0264], ["H", "2i", 0.3083, 0.3682, 0.5499], ["H", "2i", 0.3199, 0.2289, 0.7132], ["H", "2i", 0.3369, 0.7761, 0.9587], ["H", "2i", 0.3768, 0.687, 0.4681], ["H", "2i", 0.4042, 0.7823, 0.5809], ["H", "2i", 0.4278, 0.0497, 0.3867], ["H", "2i", 0.4373, 0.3868, 0.7587], ["O", "2i", 0.0039, 0.264, 0.4567], ["O", "2i", 0.0561, 0.5209, 0.7458], ["N", "2i", 0.1185, 0.2103, 0.2061], ["S", "2i", 0.0634, 0.3432, 0.3036], ["S", "2i", 0.3926, 0.955, 0.2081]], "relaxed_in": "r²SCAN+rVV10", "starting_structure": "a measured one from the Crystallography Open Database"}, "values": {"mean_charges_e": {"C": 0.01, "H": 0.05, "O": -1.37, "N": -1.36, "S": 1.55}, "charges_of_unlike_sites_e": {"C1": 0.36, "C2": -0.03, "C3": -0.03, "C4": -0.05, "C5": -0.23, "C6": 0.29, "C7": 0.0, "C8": -0.1, "C9": -0.02, "C10": 0.0, "C11": -0.03, "C12": 0.04, "C13": -0.01, "C14": -0.02, "H1": 0.07, "H2": 0.07, "H3": 0.07, "H4": 0.05, "H5": 0.1, "H6": 0.05, "H7": 0.07, "H8": 0.0, "H9": 0.09, "H10": 0.03, "H11": 0.01, "H12": 0.09, "H13": 0.02, "H14": 0.0, "H15": 0.03, "H16": 0.07, "S1": 3.12, "S2": -0.03}, "mean_basin_volumes_Å3": {"C": 9.8, "H": 6.4, "O": 19.6, "N": 11.0, "S": 16.0}}, "ground_state": {"method": "r²SCAN+rVV10", "program": "our DFT code", "energy_above_hull_meV_per_atom": 188, "magnetic_order": "none"}, "notes_on_the_results": {"notes": ["The remaining notes are on the crystal's structure and ground state.", "Its volume ends 7% smaller than in the measured structure from which it began. The calculation leaves out thermal and zero-point expansion."]}, "run_times": {"this_property": ["Our DFT code, r²SCAN+rVV10 single point with Bader charges (70 atoms, 75 k-points): 40 s on 16 vCPUs (AMD EPYC)."]}}